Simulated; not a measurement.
{"formula": "C8H12FeKN8", "space_group": "C2/c", "property": "orbital make-up of the electronic states", "method": {"name": "r²SCAN+rVV10, with Löwdin's projections of the states", "program": "our DFT code", "known_error": "In our tests on 61 crystals, our DFT code and VASP agreed within 0.05 eV on a centre and 1 point on a share nine times in ten, but another choice of orbitals often changes a share by 10 to 60% of itself, and typically moves a centre by 0.1 eV, or by 0.3 for an early metal's d and 0.7 for a metal's p."}, "notes": ["Our DFT code projects the states on free atoms' orbitals, made orthogonal by Löwdin's method, and our own script averages over energy, so counts and shares are approximate.", "A shell's centre is the mean energy of the middle 80% of its filled states, over all its element's atoms, and its marks are the means around their 10% and 90% points. Its count includes its share of the bonds, so a formally empty shell has one too.", "What a shell has below the lowest energy that is counted, as in the 2s bands of N, O and F, is left out, so its count can be short.", "Energies are from the valence-band top, and states are counted down to −12 eV, or −17 for K 3p. A shell may have gaps between its marks, so its centre is a mean and needn't be a level. Weight in a distant band can pull a mark far out, and the centre too.", "The shares of the highest filled and the lowest empty state are means over any states that are degenerate with them. Those within 0.3 eV can differ, since a flatter band nearby can outweigh that state.", "The rest of the states lies in shells that aren't named, such as most elements' outer s, or in no orbital, as between the atoms. Most metals' empty p shells aren't projected on, so their neighbours' counts and shares take in part of that weight.", "The remaining notes are on the crystal's structure and ground state.", "Without a U, the gap in r²SCAN+rVV10 of a compound with moments on an open d shell can be several times too narrow.", "r²SCAN+rVV10 can choose the wrong magnetic order, or give one to a crystal that really has none."], "caution": "The crystal's structure or ground state is in some doubt; see the notes after the results.", "structure": {"cell": {"a": 13.41, "b": 7.689, "c": 13.509, "beta": 108.28}, "sites": [["K", "4e", 0, 0.2049, 0.25], ["Fe", "4c", 0.25, 0.25, 0], ["C", "8f", 0.0869, 0.3748, 0.6447], ["C", "8f", 0.1294, 0.2, 0.0417], ["C", "8f", 0.1959, 0.1208, 0.8738], ["C", "8f", 0.1902, 0.4646, 0.9368], ["N", "8f", 0.0552, 0.171, 0.0661], ["N", "8f", 0.1348, 0.2265, 0.6064], ["N", "8f", 0.1648, 0.0395, 0.7975], ["N", "8f", 0.1549, 0.4033, 0.3996], ["H", "8f", 0.0147, 0.3297, 0.6568], ["H", "8f", 0.0836, 0.1823, 0.5368], ["H", "8f", 0.0695, 0.4778, 0.5867], ["H", "8f", 0.1494, 0.1271, 0.6607], ["H", "8f", 0.1417, 0.4211, 0.7175], ["H", "8f", 0.2045, 0.2588, 0.5952]], "relaxed_in": "r²SCAN+rVV10", "starting_structure": "a measured one from the Crystallography Open Database"}, "values": {"filled_shells": {"K 3p": {"electrons_per_atom": 6.0, "centre_eV": -11.49, "lower_mark_eV": -11.6, "upper_mark_eV": -11.4}, "Fe 3d": {"electrons_per_atom": 6.6, "centre_eV": -2.21, "lower_mark_eV": -5.6, "upper_mark_eV": -0.1}, "C 2p": {"electrons_per_atom": 2.7, "centre_eV": -3.92, "lower_mark_eV": -7.0, "upper_mark_eV": -2.0}, "N 2p": {"electrons_per_atom": 3.7, "centre_eV": -3.81, "lower_mark_eV": -8.4, "upper_mark_eV": -1.7}, "H 1s": {"electrons_per_atom": 0.5, "centre_eV": -5.95, "lower_mark_eV": -8.5, "upper_mark_eV": -4.0}}, "shares_within_0.3_eV_of_the_valence_band_top_percent": {"Fe 3d": 73, "N 2p": 25, "C 2p": 1, "the rest": 1}, "shares_within_0.3_eV_of_the_conduction_band_bottom_percent": {"Fe 3d": 74, "N 2p": 24, "C 2p": 1, "the rest": 1}, "shares_of_the_highest_filled_state_percent": {"Fe 3d": 73, "N 2p": 25, "C 2p": 1, "the rest": 1}, "shares_of_the_lowest_empty_state_percent": {"Fe 3d": 73, "N 2p": 24, "C 2p": 1, "the rest": 2}, "other_spins_edge_below_the_valence_band_top_eV": 0.59, "other_spins_edge_above_the_conduction_band_bottom_eV": 3.23, "top_and_bottom_have_opposite_spins": false}, "ground_state": {"method": "r²SCAN+rVV10", "program": "our DFT code", "energy_above_hull_meV_per_atom": 181, "magnetic_order": "ferromagnetic", "kind_of_order_is_decided_in_this_method": false}, "notes_on_the_results": {"notes": ["The highest energy at which K 3p holds most of the states is −11.42 eV, and the next band begins 2.80 eV above that.", "The remaining notes are on the crystal's structure and ground state.", "Its volume ends 6% smaller than in the measured structure from which it began.", "The magnetic order is undecided, since the lowest states are too close to rank with confidence. The spins lie 7.7 Å or more apart and hardly couple, so they would be paramagnetic at all but the lowest temperatures."]}, "run_times": {"this_property": ["Our DFT code, r²SCAN+rVV10 single point with density of states (60 atoms, 75 k-points, 405-point k-mesh for the density of states, spin-polarised): 5.9 min on 16 vCPUs (AMD EPYC)."]}}